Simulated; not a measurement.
{"formula": "C8H14INO2Si", "space_group": "P2_1", "property": "relaxed structure and formation energy", "method": {"name": "r²SCAN+rVV10", "program": "dft", "known_error": "On molecular and organic crystals with hydrogen in our tests, none with a Hubbard U, it put 14 formation energies 0.1 eV per atom below their measured enthalpies, and made volumes 5% too small, on average. Its competing phases and elements may have used any of our builds. Put on one zero, their energies agreed within 0.13 meV per atom in nine of ten, but about one magnetic run in fifty ended in another state."}, "notes": ["The values with spin–orbit coupling rest on a further run, with no atom moved. All the others leave it out.", "The hull is built from a list of measured and predicted phases of these elements, in the same method. Most of those were relaxed by a learned potential and then loosely by DFT, which in a few left the potential's cell as it was.", "The formation energy leaves out zero-point energy, which matters with so much hydrogen.", "The cohesive energy is relative to free atoms, and not to free molecules.", "An organic compound can lie far above the hull and still keep, since its bonds change only over high barriers.", "The groups are judged by their atoms' distances, and leave out bonds to metals.", "A label such as H1 counts that element's sites, in the structure's order.", "Our list of phases has no other structure of this formula, so none was compared.", "In a crystal of molecules, the gap in r²SCAN+rVV10 was typically 35 to 45% narrower than by G₀W₀ in our tests.", "With spin–orbit coupling a gap in r²SCAN+rVV10 is usually too narrow, so it needn't be nearer the real one than the gap without."], "structure": {"cell": {"a": 8.27, "b": 7.177, "c": 9.477, "beta": 101.81}, "sites": [["N", "2a", 0.1457, 0.0036, 0.2636], ["H", "2a", 0.0775, 0.1388, 0.0654], ["H", "2a", 0.0819, 0.8927, 0.0563], ["H", "2a", 0.064, 0.0242, 0.5889], ["H", "2a", 0.1569, 0.8189, 0.5429], ["H", "2a", 0.1922, 0.8393, 0.8324], ["H", "2a", 0.21, 0.1672, 0.8601], ["H", "2a", 0.302, 0.2111, 0.537], ["H", "2a", 0.3374, 0.7629, 0.9852], ["H", "2a", 0.3463, 0.2688, 0.0083], ["H", "2a", 0.379, 0.7271, 0.8117], ["H", "2a", 0.3905, 0.2867, 0.8339], ["H", "2a", 0.3837, 0.0306, 0.6575], ["H", "2a", 0.4325, 0.8344, 0.4569], ["H", "2a", 0.4666, 0.5476, 0.551], ["Si", "2a", 0.1734, 0.5037, 0.8579], ["C", "2a", 0.0468, 0.0108, 0.1158], ["C", "2a", 0.0623, 0.9877, 0.369], ["C", "2a", 0.1461, 0.9697, 0.5217], ["C", "2a", 0.2812, 0.7296, 0.8737], ["C", "2a", 0.2914, 0.2859, 0.8944], ["C", "2a", 0.3163, 0.0599, 0.5484], ["C", "2a", 0.3213, 1.0017, 0.2866], ["C", "2a", 0.4117, 0.9844, 0.4397], ["O", "2a", 0.0957, 0.4859, 0.6665], ["O", "2a", 0.3852, 0.0079, 0.1833], ["I", "2a", 0.2003, 0.5106, 0.244]], "relaxed_in": "r²SCAN+rVV10", "before_relaxation": {"source": "a measured one from the Crystallography Open Database", "space_group": "P2_1", "cell": {"a": 8.434, "b": 7.254, "c": 9.661, "beta": 103.08}, "sites": [["N", "2a", 0.1457, 0, 0.2658], ["H", "2a", 0.0668, 0.1283, 0.0723], ["H", "2a", 0.0686, 0.9065, 0.0603], ["H", "2a", 0.0831, 0.0324, 0.5791], ["H", "2a", 0.1565, 0.8378, 0.5458], ["H", "2a", 0.2039, 0.8212, 0.8388], ["H", "2a", 0.2161, 0.1829, 0.8677], ["H", "2a", 0.3088, 0.1899, 0.5372], ["H", "2a", 0.3194, 0.745, 0.9822], ["H", "2a", 0.3321, 0.2822, 0.0009], ["H", "2a", 0.3692, 0.7161, 0.8334], ["H", "2a", 0.3761, 0.289, 0.8483], ["H", "2a", 0.3767, 0.026, 0.6459], ["H", "2a", 0.4305, 0.8445, 0.4638], ["H", "2a", 0.4838, 0.5401, 0.5422], ["Si", "2a", 0.1686, 0.5027, 0.8565], ["C", "2a", 0.046, 0.0116, 0.1184], ["C", "2a", 0.0658, 0.9891, 0.3683], ["C", "2a", 0.1481, 0.97, 0.5196], ["C", "2a", 0.2779, 0.7216, 0.8805], ["C", "2a", 0.287, 0.2894, 0.8982], ["C", "2a", 0.3174, 0.0543, 0.5476], ["C", "2a", 0.3205, 0.9992, 0.2912], ["C", "2a", 0.4095, 0.9772, 0.4436], ["O", "2a", 0.0916, 0.4897, 0.6695], ["O", "2a", 0.382, 0.0076, 0.1909], ["I", "2a", 0.1898, 0.509, 0.2483]]}}, "values": {"formation_energy_eV_per_atom": -0.327, "energy_above_hull_meV_per_atom": 242, "cohesive_energy_eV_per_atom": 4.44, "band_gap_eV": 2.57, "gap_is_direct": false, "least_direct_gap_eV": 2.58, "density_g_per_cm3": 1.88, "volume_Å3_per_atom": 10.2, "magnetic_order": "none", "formation_energy_with_spin_orbit_eV_per_atom": -0.326, "band_gap_with_spin_orbit_eV": 2.35, "least_direct_gap_with_spin_orbit_eV": 2.36, "covalent_groups_of_non_metals_per_formula_unit": {"C8H14NO2Si": 1}, "dimensions_of_bonding": 0, "is_polar": true, "nearest_neighbours_Å": {"H–C": 1.09, "C–O": 1.2, "N–C": 1.33, "Si–O": 1.8, "H–I": 2.95}, "neighbours": {"N": "3 C (1 at 1.33, 1 at 1.42 and 1 at 1.47 Å)", "H1, H2, H3, H4, H5, H6, H7, H8, H9, H10, H11, H12, H13 and H14": "1 C at 1.09 to 1.10 Å", "Si": "1 O at 1.80 Å and 3 C (2 at 1.84 and 1 at 1.89 Å) [SiOC₃, with angles of 89 to 120°]", "C1": "2 H at 1.09 Å (109° apart), 1 N at 1.47 Å and 1 Si at 1.89 Å (N–C–Si 104°)", "C2 and C7": "1 O at 1.20 to 1.28 Å, 1 N at 1.33 to 1.42 Å and 1 C at 1.48 to 1.50 Å", "C3, C6 and C8": "2 H at 1.09 to 1.10 Å (106 to 108° apart) and 2 C at 1.48 to 1.52 Å (C–C–C 109 to 114°)", "C4 and C5": "3 H at 1.09 Å and 1 Si at 1.84 Å", "O1": "1 C at 1.28 Å and 1 Si at 1.80 Å (C–O–Si 114°)", "O2": "1 C at 1.20 Å", "I": "1 H at 2.95 Å"}, "lowest_mixture_of_other_formulas": [{"formula": "CH4", "space_group": "I-43m", "share_of_atoms": 0.463, "formation_energy_eV_per_atom": -0.258, "structure_is_from": "the Materials Project"}, {"formula": "NH4I", "space_group": "P4/nmm", "share_of_atoms": 0.222, "formation_energy_eV_per_atom": -0.499, "structure_is_from": "the Materials Project"}, {"formula": "C", "share_of_atoms": 0.204}, {"formula": "SiO2", "space_group": "P3_221", "share_of_atoms": 0.111, "formation_energy_eV_per_atom": -3.055, "structure_is_from": "the Materials Project"}], "energy_above_that_mixture_meV_per_atom": 242}, "measured": ["Measured at 120 K: a = 8.434 Å, b = 7.254 Å, c = 9.661 Å and β = 103.08° (Sohail et al., Dalton transactions, 2013; COD 7023055). The relaxed volume is 4.4% smaller. In the measured cell, the relaxed fractional coordinates put every atom but H within 0.11 Å of its measured place, and every H within 0.26 Å. A measured place of H is often rough, above all where it was found with X-rays, which hardly see H and put it too near the atom that it is bonded to."], "notes_on_the_results": {"notes": ["DFT reaches this structure both by itself and after a learned potential has taken the relaxation's first steps. No distortion of lower symmetry was looked for, except any that an order of spins or orbitals brings, so the crystal may be unstable against one.", "The strongest bonds, judged by their lengths, form separate H₁₄SiC₈O₂N groups and single I atoms, and the shortest contact between those is H–H at 2.24 Å. That joins two of one kind of part, and not parts of different kinds. Between atoms other than H it is C–O at 3.32 Å.", "The formation energy is relative to N₂ molecules, H₂ molecules, diamond Si, graphite, O₂ molecules and solid I₂.", "No moments survive from a start with parallel spins.", "The band gap is indirect, from the zone-boundary point k = (0.5, 0, −0.5) to the zone-boundary point k = (0, 0, 0.5). The least direct gap lies at the zone-boundary point k = (0, 0, 0.5). Here k is in the reciprocal axes of the conventional cell."]}, "run_times": {"relaxation_and_ground_state": ["The learned potential PET-MAD, first guess at the structure, which DFT may not use (54 atoms): 41 s on 4 vCPUs (AMD EPYC).", "r²SCAN+rVV10 single point, 3 runs (54 atoms): from 7 s (12 k-points) to 21 s (18 k-points, spin-polarised) on 16 vCPUs (AMD EPYC), summing to 43 s.", "r²SCAN+rVV10 relaxation, 4 runs (54 atoms): from 18 s (12 k-points, 4 steps) to 42 s (18 k-points, 12 steps) on 16 vCPUs (AMD EPYC), summing to 1.9 min.", "r²SCAN+rVV10 single point with band energies, 3 runs (54 atoms, 18 k-points): from 16 s (bands at 10 k-points) to 28 s (bands at 56 k-points) on 16 vCPUs (AMD EPYC), summing to 66 s.", "r²SCAN+rVV10+SOC single point with band energies, 2 runs (54 atoms, 12 k-points): 29 s (bands at 14 k-points) and 29 s (with a search for the band edges over many further k-points) on 16 vCPUs (AMD EPYC).", "Together these used 78 vCPU-minutes."]}}